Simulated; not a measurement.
{"formula": "Rb2AuBr7", "space_group": "I4/mmm", "property": "effective masses", "method": {"name": "r²SCAN+rVV10 without spin–orbit coupling or phonons, as the bare bands' conductivity masses, averaged over each edge's carriers at 300 K", "program": "The DFT code and BoltzTraP2 26.3.1", "known_error": "We have no test on the edges of a gap that may lie between d levels, whose masses depend strongly on the functional."}, "notes": ["A carrier's mass is the harmonic mean over directions.", "The distance to the next band is the least at one k-point, among the states within 0.1 eV of the edge.", "Values are capped at 50 mₑ. A heavier mass is only rough, and the interpolation's noise can make it far too light.", "Coordinates of k are in the reciprocal axes of the conventional cell.", "The remaining notes are on the crystal's structure and ground state.", "In our tests on compounds of Rh, Ir, Pd, Pt or Au with oxygen or a halogen, the gap in r²SCAN+rVV10 was typically 30 to 50% narrower than HSE06's, which may itself be too wide."], "structure": {"cell": {"a": 7.924, "c": 11.156}, "sites": [["Rb", "4d", 0, 0.5, 0.25], ["Au", "2a", 0, 0, 0], ["Br", "2b", 0, 0, 0.5], ["Br", "4e", 0, 0, 0.2715], ["Br", "8h", 0.2197, 0.2197, 0]], "relaxed_in": "r²SCAN+rVV10", "starting_structure": "a calculated one from the Alexandria database"}, "values": {"electron_mass_mₑ": 0.33, "electron_masses_by_direction_mₑ": {"in the ab plane": 0.22, "along c": "over 50"}, "electron_density_of_states_mass_mₑ": 1.4, "effective_density_of_conduction_states_at_300_K_per_cm3": 4e+19, "conduction_bottom_at": "zone-boundary point k = (0.5, 0.5, 0.5)", "distance_to_the_next_conduction_band_eV": 0.69, "hole_mass_mₑ": 0.51, "hole_masses_by_direction_mₑ": {"in the ab plane": 1.6, "along c": 0.22}, "hole_density_of_states_mass_mₑ": 4.5, "effective_density_of_valence_states_at_300_K_per_cm3": 2.4e+20, "valence_top_at": "near k = (0.56, 0, 0)", "distance_to_the_next_valence_band_eV": 0.0}, "ground_state": {"method": "r²SCAN+rVV10", "program": "dft", "energy_above_hull_meV_per_atom": 38, "magnetic_order": "none"}, "notes_on_the_results": {"notes": ["Electrons, whose edge lies at the zone-boundary point k = (0.5, 0.5, 0.5): 0.22 mₑ in the ab plane and 7100 along c, with a harmonic mean of 0.33. Their density-of-states mass, with all bands and valleys, is 1.37 mₑ. At the edge's own wavevector, the next band lies 1.38 eV higher. Among the states within 0.1 eV of the edge, that vertical distance falls to about 0.69 eV."]}, "run_times": {"this_property": ["r²SCAN+rVV10 single point with band energies, 2 runs (10 atoms, 3×3×3 k-mesh): 8 s (bands at 2 k-points) and 20 s (bands at 22 k-points) on 4 vCPUs (Intel Xeon).", "r²SCAN+rVV10 single point with band energies, 5 runs (10 atoms, 3×3×3 k-mesh): from 7 s (bands at 249 k-points) to 36 s (bands at 320 k-points) on 16 vCPUs, summing to 77 s.", "BoltzTraP2, band interpolation and Boltzmann transport (10 atoms, 5 bands, 609 irreducible k-points): 14 s on 4 vCPUs (Intel Xeon).", "Together these used 23 vCPU-minutes."]}}